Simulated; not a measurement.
{"formula": "Li3NiFe3O8", "space_group": "R-3m", "property": "relaxed structure and formation energy", "method": {"name": "r²SCAN+U (U = 2.4 eV on Ni and 2.5 eV on Fe)", "program": "dft", "known_error": "On oxides and halides with a U in our tests, it missed measured formation enthalpies by 0.03 eV per atom and volumes by 1% on average. Its competing phases and elements may have used any of our builds. Put on one zero, their energies agreed within 0.13 meV per atom in nine of ten, but about one magnetic run in fifty ended in another state."}, "notes": ["A learned potential took the relaxation's first steps, and DFT finished it. No distortion of lower symmetry was looked for, except any that an order of spins or orbitals brings, so the crystal may be unstable against one.", "The hull is built from a list of measured and predicted phases of these elements, in the same method. Most of those were relaxed by a learned potential and then loosely by DFT, which in a few left the potential's cell as it was.", "The energies of the metals with a U, and of O₂, F₂ and Cl₂, each have a shift that is fitted to measured formation enthalpies.", "A label such as O1 counts that element's sites, in the structure's order.", "The formation energy is relative to bcc Li, Ni's fitted energy, Fe's fitted energy and O₂'s fitted energy.", "The relaxed crystal is itself among the listed phases, one from the Materials Project.", "Its gap is called direct or indirect in the zone of the magnetic cell, which is twice as large as the crystal's primitive cell and folds its bands.", "In our tests on oxides, the gap in r²SCAN with a U missed measured ones by 0.5 eV on average, and was about as often too wide as too narrow.", "r²SCAN+U can choose the wrong magnetic order, or give one to a crystal that really has none."], "structure": {"cell": {"a": 5.851, "c": 14.414}, "sites": [["Li", "9d", 0.5, 0, 0.5], ["Ni", "3a", 0, 0, 0], ["Fe", "9e", 0.5, 0, 0], ["O", "6c", 0, 0, 0.2569], ["O", "18h", 0.1548, 0.8452, 0.0724]], "relaxed_in": "r²SCAN+U (U = 2.4 eV on Ni and 2.5 eV on Fe)", "before_relaxation": {"source": "a calculated one from the Materials Project", "space_group": "R-3m", "cell": {"a": 5.902, "c": 14.627}, "sites": [["Li", "9d", 0.5, 0, 0.5], ["Ni", "3a", 0, 0, 0], ["Fe", "9e", 0.5, 0, 0], ["O", "6c", 0, 0, 0.2573], ["O", "18h", 0.1553, 0.8447, 0.0721]]}}, "values": {"formation_energy_eV_per_atom": -1.693, "energy_above_hull_meV_per_atom": 44, "band_gap_eV": 1.03, "gap_is_direct": false, "least_direct_gap_eV": 1.21, "density_g_per_cm3": 4.37, "volume_Å3_per_atom": 9.5, "magnetic_order": "antiferromagnetic", "kind_of_order_is_decided_in_this_method": true, "net_moment_μB_per_formula_unit": 0.0, "dimensions_of_bonding": 3, "is_polar": false, "nearest_neighbours_Å": {"Ni–O": 1.88, "Fe–O": 2.02, "Li–O": 2.12}, "neighbours": {"Li": "6 O (4 at 2.12 and 2 at 2.13 Å) [LiO₆ octahedron, angles 80 to 100°]", "Ni": "6 O at 1.88 Å [NiO₆ octahedron]", "Fe": "6 O (2 at 2.02 and 4 at 2.04 Å) [FeO₆ octahedron, angles 80 to 100°]", "O1": "3 Fe at 2.02 Å and 3 Li at 2.13 Å", "O2": "1 Ni at 1.88 Å, 2 Fe at 2.04 Å and 2 Li at 2.12 Å"}, "shortest_distances_of_other_pairs_Å": {"Li–Li": 2.93, "Ni–Fe": 2.93, "Fe–Fe": 2.93, "Li–Ni": 2.94, "Li–Fe": 2.94}, "lowest_mixture_of_other_formulas": [{"formula": "LiFe5O8", "space_group": "P4_332", "share_of_atoms": 0.467, "formation_energy_eV_per_atom": -1.789, "structure_is_from": "the Materials Project"}, {"formula": "Li2NiO3", "space_group": "C2/m", "share_of_atoms": 0.4, "formation_energy_eV_per_atom": -1.604, "structure_is_from": "the Materials Project"}, {"formula": "LiFeO2", "space_group": "I4_1/amd", "share_of_atoms": 0.133, "formation_energy_eV_per_atom": -1.949, "structure_is_from": "the Materials Project"}], "energy_above_that_mixture_meV_per_atom": 44}, "notes_on_the_results": {"notes": ["Through its 6 O, Li shares edges with 4 Li, 2 Ni and 4 Fe, and corners with 6 Fe. Through its 6 O, Ni shares edges with 6 Li and 6 Fe. Through its 6 O, Fe shares edges with 4 Li, 2 Ni and 4 Fe, and corners with 6 Li.", "Another structure of this formula, one from the Materials Project in space group C2/m, lies 16 meV per atom above the crystal.", "Occupations of the d shells' natural orbitals, out of 1 for each spin, with U = 2.5 eV on Fe and 2.4 eV on Ni: Ni, majority 1.00 × 3, 0.55 × 2 and minority 1.00 × 3, 0.51 × 2; Fe, majority 1.00 × 3, 0.99 × 2 and minority 0.29, 0.27, 0.09 × 2, 0.07."]}, "run_times": {"relaxation_and_ground_state": ["r²SCAN+U single point, 10 runs: from 6 s (15 atoms, 108 k-points, spin-polarised, light settings) to 40 s (15 atoms, 320 k-points, spin-polarised) on 4 vCPUs, summing to 3.3 min.", "r²SCAN+U single point, 7 runs (spin-polarised): from 13 s (30 atoms, 49 k-points, light settings) to 33 s (30 atoms, 54 k-points, light settings) on 16 vCPUs (Intel Xeon), summing to 2.9 min.", "r²SCAN+U relaxation (15 atoms, 5×5×5 k-mesh, spin-polarised, 6 steps): 7 s on 16 vCPUs (Intel Xeon).", "r²SCAN+U relaxation (15 atoms, 4×4×4 k-mesh, spin-polarised, 7 steps): 38 s on 4 vCPUs (Intel Xeon).", "r²SCAN+U search for the lowest filling of the orbitals (15 atoms, 16 k-points, spin-polarised, light settings): 69 s on 4 vCPUs (Intel Xeon).", "r²SCAN+U single point with band energies, 3 runs (30 atoms, 200 k-points, spin-polarised): from 15 s (bands at 11 k-points) to 26 s (bands at 20 k-points) on 16 vCPUs (Intel Xeon), summing to 59 s.", "Together these used 84 vCPU-minutes."]}}